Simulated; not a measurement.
{"formula": "AlSiO3", "space_group": "P-31m", "property": "doping limits", "method": {"name": "r²SCAN supercells of the charged native defects, at one k-point, corrected for their size, and set against HSE06's band edges", "program": "VASP 6.6.1, with our DFT code for the band edges and the permittivity, and pydefect 0.10.1 for the correction", "known_error": "Where two crystals' limits differed by 0.75 eV or more, the one with the lower value had reached the higher measured carrier density in 26 of 26 p-type pairs, mostly against three oxides, and 36 of 47 n-type ones, and in wide gaps the limits can be too hopeful by 0.7 eV or more."}, "notes": ["A limit is the Fermi level at which the first of these native defects costs nothing, and says nothing of whether a dopant dissolves or is shallow.", "The remaining notes are on the crystal's structure and ground state.", "The gap in r²SCAN is typically 20 to 30% too narrow, by our tests."], "caution": "Some of these results are doubtful; see the notes after them.", "structure": {"cell": {"a": 4.712, "c": 5.587}, "sites": [["Al", "2c", "1/3", "2/3", 0], ["Si", "2e", 0, 0, 0.292], ["O", "6k", 0.33, 0, 0.1871]], "relaxed_in": "r²SCAN", "starting_structure": "a calculated one from the Alexandria database"}, "values": {"host_band_gap_eV": 6.81, "p_type_limit_above_valence_band_eV": 1.76, "n_type_limit_below_conduction_band_eV": 2.44, "growth_for_these_limits": "the only one that competing phases leave"}, "ground_state": {"method": "r²SCAN", "program": "our DFT code", "energy_above_hull_meV_per_atom": 82, "magnetic_order": "none"}, "notes_on_the_results": {"notes": ["The limits are from vacancies of Al, Si and O; the vacancy of a whole Si₂O₆ group; interstitial Al, Si and O; the antisites Al on Si, Al on O, Si on Al, Si on O, O on Al and O on Si. Net charges are in brackets, with any spin. The elements' usual charges are no guide here, so each is taken with its electrons paired at growing charges of both signs, up to one that is too great for it, and beyond 4 only as far as its ions' full charges lead. Unpaired electrons are tried where one of those states has a level for them. A listed state needn't be the defect's stable one anywhere in the gap, and at a high charge may include carriers that the host traps beside it. A defect that rebuilds its bonds in a way that wasn't calculated may cost less, which would make a limit too hopeful. No group was calculated as an interstitial. The supercell has 80 atoms, and its images lie 9.9 Å apart. There, at one mean-value k-point, away from Γ, VASP relaxed 211 defect structures with PBEsol, and then, with r²SCAN, each defect's best at each charge that it held. A relaxation stops, often at its first step in the second functional, once it is predicted to gain under 4 meV more in the first or 8 meV in the second, and that gain is counted. One that runs out of steps may have up to 50 meV left. The size correction (after Kumagai and Oba) uses a static permittivity of 6.7 to 6.8 by axis.", "Aligned by the mean electrostatic potential, HSE06's valence-band top lies 0.67 eV below r²SCAN's, and its conduction-band bottom 0.25 eV above r²SCAN's, whose gap is 5.90 eV with the supercell's settings. The chemical potentials are bounded by the crystal's competing phases, calculated in our DFT code with r²SCAN at 0 K, and by O₂ at 1000 K and 1 bar, with free energies from CODATA and the NIST-JANAF tables. Any lower form of its own formula is ignored. These energies put the crystal 82 meV per atom above its competing phases of other formulas, so it is taken as level with them, which narrows the chemical potentials' range or fixes them. No growth is in equilibrium with so unstable a crystal. Its own atoms' chemical potentials are on average 0.08 eV higher than those that are used, and one element's may be many times that, which could shift a limit either way.", "p-type limit: 1.76 eV, counted from the valence-band top into the gap. With the Fermi level there, Si on Al (+) costs nothing. This is with chemical potentials, counted from the elements at 0 K, of −1.50 eV for Al, 0.00 eV for Si and −4.53 eV for O, in equilibrium with elemental Si, solid SiO₂ from the Materials Project and solid Al₂SiO₅ from the Materials Project.", "In that growth, with the Fermi level at the valence-band top, the formation energies, in the order in which the donors would pin it, are −1.76 eV for Si on Al (+), −3.56 eV for interstitial Al (3+), −1.94 eV for the O vacancy (2+), −2.72 eV for interstitial Si (4+), −1.80 eV for Al on O (3+), −2.99 eV for Al on O (5+), −2.31 eV for Al on O (4+, spin 1/2), −2.17 eV for Si on O (4+), −2.69 eV for the Si₂O₆ vacancy (5+, spin 1/2), −0.91 eV for interstitial Si (2+), −1.29 eV for interstitial Si (3+, spin 1/2), −0.74 eV for interstitial Al (2+, spin 1/2), −1.80 eV for Si on O (5+, spin 1/2), −2.10 eV for Si on O (6+), −0.52 eV for Si on O (3+, spin 1/2), −0.14 eV for the O vacancy (+, spin 1/2), 0.28 eV for the Si₂O₆ vacancy (4+), 0.58 eV for Si on O (2+), 0.71 eV for Al on O (2+, spin 1/2), 2.27 eV for the Si₂O₆ vacancy (3+, spin 1/2), 2.56 eV for Al on Si (2+, spin 1/2), 1.55 eV for Al on Si (+), 3.12 eV for interstitial O (2+), 4.77 eV for Al on Si (3+), 2.08 eV for interstitial Al (+), 2.37 eV for interstitial Si (+, spin 1/2), 3.18 eV for Si on O (+, spin 1/2), 6.40 eV for the Si₂O₆ vacancy (2+), 3.69 eV for Al on O (+), 4.07 eV for interstitial O (+, spin 1/2), 13.08 eV for O on Al (3+), 15.28 eV for the Al vacancy (3+), 12.45 eV for O on Al (2+, spin 1/2), 14.50 eV for the Si vacancy (2+), 14.64 eV for O on Si (2+), 9.41 eV for the Si₂O₆ vacancy (+, spin 1/2), 9.83 eV for the Si vacancy (+, spin 3/2), 10.27 eV for the Al vacancy (+, spin 1), 13.95 eV for O on Si (+, spin 1/2) and 16.42 eV for O on Al (+, spin 1). Where a defect costs more at a greater charge, by these energies it never takes that charge with the Fermi level in the gap. Si on Al (+) has 6 O at 1.80 Å, where Al had 6 O at 1.89 Å.", "n-type limit: 2.44 eV, counted from the conduction-band bottom into the gap. With the Fermi level there, Al on Si (−) costs nothing. This is in the same growth.", "In that growth, with the Fermi level at the conduction-band bottom, the formation energies, in the order in which the acceptors would pin it, are −2.44 eV for Al on Si (−), −5.47 eV for the Al vacancy (3−), −3.77 eV for O on Al (4−, spin 1/2), −3.40 eV for O on Al (5−), −2.45 eV for the Si vacancy (4−), −1.63 eV for the Si vacancy (3−, spin 1/2), −1.68 eV for Si on Al (4−, spin 1/2), −1.67 eV for O on Si (4−), −0.82 eV for interstitial O (2−), −1.21 eV for Si on Al (3−), −0.49 eV for Si on Al (2−, spin 1/2), −0.54 eV for interstitial O (3−, spin 1/2), −0.39 eV for Al on Si (3−), −0.61 eV for O on Si (5−, spin 1/2), −0.06 eV for the Si vacancy (2−, spin 1), 0.30 eV for the O vacancy (4−), 0.17 eV for the Al vacancy (2−, spin 1/2), 0.56 eV for the O vacancy (3−, spin 1/2), 1.12 eV for the O vacancy (5−, spin 1/2), 1.19 eV for interstitial O (4−), 1.26 eV for O on Al (3−), 1.46 eV for Si on O (3−, spin 1/2), 1.48 eV for O on Si (3−, spin 1/2), 0.57 eV for Si on Al (−), 1.14 eV for Si on O (2−), 1.15 eV for the O vacancy (2−), 1.75 eV for interstitial Si (3−, spin 1/2), 2.40 eV for Si on O (4−), 2.69 eV for interstitial Si (4−), 0.71 eV for interstitial O (−, spin 1/2), 1.79 eV for interstitial Si (2−), 4.10 eV for interstitial Al (4−, spin 1/2), 1.15 eV for the O vacancy (−, spin 1/2), 3.53 eV for interstitial Al (3−), 4.73 eV for Al on O (4−, spin 1/2), 6.16 eV for the Si₂O₆ vacancy (5−, spin 1/2), 4.05 eV for Al on O (3−), 6.75 eV for the Si₂O₆ vacancy (4−, spin 1), 3.62 eV for interstitial Al (2−, spin 1/2), 4.25 eV for Al on O (2−, spin 1/2), 4.86 eV for O on Si (2−, spin 1), 7.60 eV for the Si₂O₆ vacancy (3−, spin 1/2), 2.74 eV for Si on O (−, spin 1/2), 3.11 eV for interstitial Si (−, spin 1/2), 6.97 eV for O on Al (2−, spin 1/2), 3.82 eV for the Si vacancy (−, spin 1/2), 8.94 eV for the Si₂O₆ vacancy (2−, spin 1), 4.68 eV for interstitial Al (−), 5.44 eV for Al on O (−), 6.27 eV for the Al vacancy (−, spin 1), 8.84 eV for O on Si (−, spin 3/2), 10.63 eV for the Si₂O₆ vacancy (−, spin 3/2) and 11.34 eV for O on Al (−). Where a defect costs more at a greater charge, by these energies it never takes that charge with the Fermi level in the gap. Al on Si (−) has 3 O at 1.76 Å, where Si had 3 O at 1.66 Å.", "HSE06 often falls short in a gap this wide. DD-RSH-CAM, a hybrid whose exact exchange follows the crystal's screening in r²SCAN, puts the band edges 8.8 eV apart, by our DFT code and without spin–orbit coupling. In oxides that is often 0.5 eV or more too wide. With its edges in place of HSE06's, the same defects would give a p-type limit of 3.01 eV and an n-type limit of 3.15 eV. In our tests on four oxides and nitrides, published n-type limits lay within about 0.2 eV of DD-RSH-CAM's, and three p-type ones between the two hybrids'.", "The Al vacancy (2+), the Al vacancy (4+), the Si vacancy (4+), the Si vacancy (3+), the O vacancy (4+), the O vacancy (3+), interstitial O (4+), interstitial O (3+), Si on Al (3+), Si on Al (2+), O on Si (4+) and O on Si (3+) are left out, since each doesn't hold that charge here, and takes electrons from the valence band or from distant atoms. Al on Si (2−), Al on Si (4−) and O on Si (6−) are left out, since each doesn't hold that charge here, and gives electrons to the conduction band or to distant atoms. Whether a defect holds a charge was tested only in PBEsol or r²SCAN, so a state that is left out might be held with the Fermi level between r²SCAN's band edge and HSE06's. One of the runs for O on Si (2−, spin 1) gave no usable energy, so a cheaper form may have been missed. A hole or an electron in a wide orbital that is made of a band's own states is taken to move with that band's edge from r²SCAN to HSE06. The formation energies above include that change, which is 4.00 eV for the Al vacancy (3+), 2.67 eV for the Si vacancy (2+), 1.33 eV for Al on Si (3+), 1.33 eV for the Al vacancy (−, spin 1), 0.67 eV for the Al vacancy (2−, spin 1/2), 0.50 eV for interstitial O (4−) and 0.67 eV for O on Al (2−, spin 1/2)."]}, "run_times": {"this_property": ["Our DFT code, r²SCAN single point (10 atoms, 100 k-points): 5 s on 4 vCPUs (AMD EPYC).", "Our DFT code, HSE06 single point with band energies (10 atoms, 4×4×4 k-mesh, bands at 5 k-points): 12 s on 16 vCPUs (AMD EPYC).", "Our DFT code, r²SCAN single point with band energies (10 atoms, 6×6×6 k-mesh, bands at 4 k-points): 6 s on 4 vCPUs (AMD EPYC).", "Our DFT code, r²SCAN DFPT Γ-point phonons, permittivity and Born charges with their ground state (10 atoms, 100 k-points, further k-points of its own for the field's response): 13 s on 16 vCPUs (AMD EPYC).", "pydefect, finite-size charge corrections, 316 runs: 2 to 4 s each on 4 vCPUs, summing to 16 min.", "Our DFT code, r²SCAN DFPT permittivity and Born charges with their ground state (10 atoms, 100 k-points, further k-points of its own for the field's response): 8 s on 4 vCPUs (Intel Xeon Platinum 8488C).", "Our DFT code, RPA@r²SCAN dielectric matrix at one q-point with its ground state (10 atoms, 2×2×2 k-mesh, 964 empty bands, 150 eV screening cutoff): 10 s on 16 vCPUs (AMD EPYC).", "Our DFT code, DD-RSH-CAM single point (10 atoms, 4×4×4 k-mesh): 7 s on 16 vCPUs (AMD EPYC).", "Our DFT code, DD-RSH-CAM's screened stand-in single point with band energies (10 atoms, 4×4×4 k-mesh, bands at 5 k-points): 13 s on 16 vCPUs (AMD EPYC).", "Its runs, timed or not, include those on the perfect crystal, and any on an element, but not those behind its hull of competing phases."]}}